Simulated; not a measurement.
{"formula": "Li3Sc2USe6", "space_group": "C2/m", "property": "refractive index and optical absorption", "method": {"name": "r²SCAN by independent particles, moved to HSE06's gap, without excitons, local fields, phonons or spin–orbit coupling", "program": "dft", "known_error": "In our test on PbTe, whose gap spin–orbit coupling nearly closes, this method falsely made it a solar cell of 28% efficiency."}, "notes": ["Spin–orbit coupling, which is left out, splits a partly filled f shell, and may change the gap and this spectrum markedly.", "The onsets share the error of HSE06's gap. We have no test on such magnets, and in our tests on four magnetic dioxides of actinides HSE06 missed the measured gap by 0.3 eV on average.", "The remaining notes are on the crystal's structure and ground state.", "A partly filled 5f shell has several states in r²SCAN, and a calculation can end in one that is up to 0.1 eV per atom above the lowest, with another gap and another ranking of the magnetic orders.", "The ground state's moments on uranium are the spins alone, without the orbital moments that spin–orbit coupling brings. The real moments on uranium, and their order, may be quite different, or they may vanish.", "r²SCAN puts the filled 5f levels of uranium too high and the empty ones too low, so the real gap may be much wider than r²SCAN's.", "The ground state's band edges weren't searched for again with spin–orbit coupling, so its gap with that may be too wide. The ground state's two gaps alone don't show whether spin–orbit coupling has inverted the bands.", "r²SCAN can choose the wrong magnetic order, or give one to a crystal that really has none."], "caution": "Some of these results are doubtful; see the notes after them.", "structure": {"cell": {"a": 6.874, "b": 11.922, "c": 6.848, "beta": 109.55}, "sites": [["Li", "2a", 0, 0, 0], ["Li", "4g", 0, 0.3315, 0], ["Sc", "4h", 0, 0.1668, 0.5], ["U", "2d", 0, 0.5, 0.5], ["Se", "4i", 0.2306, 0, 0.7483], ["Se", "8j", 0.242, 0.1761, 0.2544]], "relaxed_in": "r²SCAN", "starting_structure": "a calculated one from the Alexandria database"}, "values": {"refractive_index_at_long_wavelengths": 2.92, "electronic_permittivity": 8.5, "refractive_index_at_589_nm": 2.24, "refractive_index_at_589_nm_by_polarisation": {"at 20° from b": 2.01, "at 20° from a": 2.12, "perpendicular to the ab plane": 2.56}, "birefringence_at_long_wavelengths": 0.605, "birefringence_at_589_nm": 0.553, "abbe_number": null, "onset_of_direct_absorption_at_1_per_μm_eV": 0.97, "onset_above_band_gap_eV": 0.03, "onset_of_direct_absorption_at_10_per_μm_eV": 1.17, "direct_absorption_at_589_nm_per_μm": 4.4, "efficiency_of_an_ideal_solar_cell_0.5_μm_thick_by_direct_absorption_percent": 28.4}, "ground_state": {"method": "r²SCAN", "program": "dft", "energy_above_hull_meV_per_atom": 21, "magnetic_order": "antiferromagnetic", "kind_of_order_is_decided_in_this_method": false}, "notes_on_the_results": {"notes": ["Spin–orbit coupling takes much of r²SCAN's gap, so this spectrum, which lacks it, may be far from the real one.", "Every transition is moved up by 0.73 eV, which makes the least direct gap 0.97 eV, as in HSE06. The band gap in HSE06 is 0.94 eV, and without phonons nothing is absorbed between the two.", "The transition across r²SCAN's least direct gap is weak: its Kane energy 2|p|²/m is 0.10 eV, as a mean over polarisations. The first transition at that point whose mean Kane energy is 1 eV or more lies 2.73 eV higher.", "Some polarisation reaches 1 per μm at 0.97 eV, and at 1.06 eV all of them do, a spread of 0.09 eV. The first polarisation lies at 30° from a and the last nearly perpendicular to the ab plane, 88° apart.", "Up to 8 eV, the mean ε₂, smoothed by 0.1 eV, has peaks of 6.0 at 1.4 eV, 11 at 3.8 eV and 8.0 at 5.5 eV.", "Light of 589 nm lies above the direct gap, so the index there is the real part of a complex one, which we haven't tested and which can change fast with the wavelength. The mean index rises by 0.3922 from 656 to 486 nm, for an Abbe number of 3.2, which doesn't count, since the crystal absorbs at or near those wavelengths.", "Sunlight (AM1.5G) offers 51.3 mA/cm² above the band gap of 0.94 eV, of which a film 500 nm thick on a mirror, with no reflection at its front, absorbs 47.2. With only the radiative loss of a perfect absorber with that gap, a film's efficiency would be 28.4%. That is as uncertain as the absorption near the edge.", "The shift exceeds the gap that it corrects, so the strength of the absorption near the edge is uncertain. Where that absorption is strong, the index is uncertain too, even at long wavelengths. In a magnet one shift for all transitions is crude, and those within an ion's own shell, which colour many such crystals, are missing. With uranium, spin–orbit coupling could lower the edge by anything from almost nothing to about 1.2 eV, and no value from this spectrum is corrected for that. If p, d or f levels of uranium form a band edge, spin–orbit coupling mixes them, which can brighten a weak or forbidden transition, though not one that parity forbids, and can shrink the spread between polarisations. r²SCAN misplaces the f levels of uranium, so the transitions from or to them are unreliable.", "The remaining notes are on the crystal's structure and ground state.", "The magnetic order is undecided, since the lowest states are too close to rank with confidence.", "The gap depends on the order: in r²SCAN and on the same k-points, another state, with a net moment of 3.0 μB per formula unit, has no gap."]}, "run_times": {"this_property": ["HSE06 single point with band energies, with its SCF unconverged, 2 runs (24 atoms, 18 k-points, bands at 7 k-points, spin-polarised): 90 s to 5.0 min each on 32 vCPUs (AMD EPYC).", "PBEsol+U single point, 2 runs (24 atoms, 9 k-points, spin-polarised): 32 s to 18 min each on 4 vCPUs (Intel Xeon).", "PBEsol+U search for the lowest filling of the orbitals (24 atoms, 9 k-points, spin-polarised, light settings): 14 min on 4 vCPUs (Intel Xeon).", "HSE06 single point with band energies, 2 runs (24 atoms, 18 k-points, bands at 7 k-points, spin-polarised): 18 to 28 min each on 32 vCPUs (AMD EPYC).", "r²SCAN single point with independent-particle optics, with its SCF unconverged, 3 runs (24 atoms, 180 k-points, spin-polarised): from 24 min to 49 min (both of those: 1 k-point for the optics, 74 empty bands) on 16 vCPUs (Intel Xeon), summing to 99 min.", "r²SCAN single point with independent-particle optics (24 atoms, 180 k-points, 143 empty bands, k·p interpolation between the k-points, spin-polarised): 4.2 h on 16 vCPUs (Intel Xeon).", "r²SCAN single point with independent-particle optics (24 atoms, 180 k-points, 1 k-point for the optics, 74 empty bands, spin-polarised): 36 min on 32 vCPUs (Intel Xeon).", "Together these used 143 vCPU-hours."]}}